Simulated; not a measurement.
{"formula": "Si2(CN2)N2", "space_group": "Aea2", "property": "spin–orbit splittings at the band edges", "method": {"name": "r²SCAN with spin–orbit coupling", "program": "dft", "known_error": "In our tests on 11 semiconductors with no atom heavier than tellurium, r²SCAN's split-off energies were typically 5% under the measured ones (in Carrier and Wei, arXiv:cond-mat/0403409), while its gaps are usually too narrow, and its spin splittings have had only one test against measurement (Sakano et al., arXiv:1205.3005)."}, "notes": ["The bands, and so the gap, were made self-consistent with spin–orbit coupling, with no atom moved.", "Coordinates of k are in the reciprocal axes of the conventional cell.", "The remaining notes are on the crystal's structure and ground state.", "The gap in r²SCAN is typically 20 to 30% too narrow, by our tests."], "values": {"r²SCAN_gap_without_the_coupling_eV": 4.93, "r²SCAN_gap_with_the_coupling_eV": 4.92, "valence_top_at": "near k = (0.3, 1, 0)", "conduction_bottom_at": "near k = (0.17, 0, 0)", "valence_spin_splitting_meV": 7, "conduction_spin_splitting_meV": 5}, "structure": {"cell": {"a": 5.469, "b": 13.925, "c": 4.85}, "sites": [["Si", "8b", 0.0971, 0.2023, 0], ["C", "4a", 0, 0, 0.0488], ["N", "8b", 0.0289, 0.0856, 0.0552], ["N", "8b", 0.1257, 0.2281, 0.6544]], "relaxed_in": "r²SCAN", "starting_structure": "a calculated one from the Materials Project"}, "ground_state": {"method": "r²SCAN", "program": "dft", "energy_above_hull_meV_per_atom": 85, "magnetic_order": "none"}, "notes_on_the_results": {"notes": ["Without the coupling, neither edge is a threefold level that lies clear of the other bands, so no split-off energy is given.", "Spins at the valence edge: the band's two branches lie 6.7 meV apart. The edge is a valley away from the k-points at which time reversal makes them meet, so it has no Rashba coefficient.", "Spins at the conduction edge: the band's two branches lie 4.7 meV apart. The edge lies 0.192 Å⁻¹ from Γ, where time reversal makes them meet, and 12 meV lower than the band there. That is more than the splitting, so the edge has been moved by something else, and no Rashba coefficient describes it."]}, "run_times": {"this_property": ["r²SCAN+SOC single point with band energies (14 atoms, 75 k-points, with a search for the band edges): 79 s on 16 vCPUs (AMD EPYC)."]}}